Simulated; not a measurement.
{"material": "amorphous SiO₂/largely crystalline HfO₂ with an oxide layer of 75% Ge and 25% In", "family": "dipole layers between amorphous silica and largely crystalline hafnia", "design": {"dopant": "In", "codopant": "Ge", "share": 75}, "added_cations_1e14_per_cm2": {"Ge": 5.44, "In": 1.81}, "method": "Learned potentials made this structure. NEP89 quenched the two films, and PET-MAD relaxed them, and then, with every mass set to 25 u, melted the middle of the stack at 5000 K, held it at 3200 K for 4.5 ps, cooled it to 1400 K in 9 ps and then to 100 K, and relaxed it. r²SCAN at 500 eV (PAW, Γ point, dipole correction) then relaxed it for up to 12 steps, towards 0.12 eV/Å. Atoms tagged 0 stayed where the potentials put them, and those tagged 2 moved as one body. The undoped stacks' and crystalline oxides' values were calculated beforehand in the DFT code, with the same PAW files. A threshold shift is the vacuum step of a blank, which is the same stack with a layer of HfO₂, less this stack's.", "check_against_measurements": "This method missed its check: for six elements, differences between mean shifts were 0.32 V off, where 0.25 was allowed and predicting no change gives 0.44. That supports a large change's direction, and not its size. The other quantities are unchecked. No measured shift was compared for Ge. No measured shift was compared for In.", "limits": "There is no silicon channel, gate metal or fixed charge, and the layer was put at the interface by hand. The potentials have no explicit long-range electrostatics. PET-MAD's energies favour large dipoles more than r²SCAN's do, so it probably exaggerates differences between layers. The slab's free faces can set its gap. The melt's height is fixed by an assumed volume for each oxide, which the added thickness mostly repeats.", "note": "This is one small glass. Its step scatters from glass to glass by 0.6 to 1.2 V, depending on the layer, so only the mean of many is a prediction. A state's shares are as the DFT code divides it among the atoms, and another division would give other shares.", "zero_of_the_shifts": "The blank only adds HfO₂ to HfO₂, which should shift nothing, yet its vacuum step lies 0.26 ± 0.05 V from that of the stack with no layer, for an unknown cause. So the zero of these shifts is unsure by about that much, and those from the blank were mostly more negative than the measured ones. This layer's mean shift is negative from the blank and positive from the stack with no layer, so the calculation doesn't show which way it moves a threshold.", "threshold_shift_of_all_cells_V": {"mean": -0.107, "standard_error": 0.071, "cells": 124, "mean_from_the_stack_with_no_layer": 0.168}, "r2SCAN": {"vacuum_step_hafnia_less_silica_eV": -1.688, "slab_gap_eV": 3.094, "highest_filled_state_shares": {"O": 0.95, "Si": 0.0, "Hf": 0.02, "Ge": 0.02, "In": 0.01}, "lowest_empty_state_shares": {"O": 0.54, "Si": 0.01, "Hf": 0.05, "Ge": 0.21, "In": 0.19}, "threshold_shift_V": -0.17, "largest_force_left_eV_per_angstrom": 0.034, "dopants": {"Ge": {"effective_coordination_number": 4.06, "oxygen_bond_angstrom": 1.77, "share_of_its_oxygens_on_Si": 0.35, "share_of_its_oxygens_on_Hf": 0.35}, "In": {"effective_coordination_number": 4.76, "oxygen_bond_angstrom": 2.152, "share_of_its_oxygens_on_Si": 0.0, "share_of_its_oxygens_on_Hf": 0.38}}, "Si_O_Si_bridges": 44, "oxygens_on_one_Si": 8, "O_O_bonds": 0}, "structure_from_the_learned_potentials": {"cell_angstrom": [10.5, 10.5, 29.0], "elements": "O O Si O Si O O O O O Si Si O O O O O O O Si O O Si O O O O O Si O O O O Si O Si O Si O O Si O O O Si O O O Si O Si Si Si Si Si O O O O O O O O O Si Si Si Si O Si O Si Hf O O O Hf Hf O O O O O O Hf Hf O O O O O O O O O O O O O O O Hf Hf O O Hf Hf O O Hf Hf O O O Hf O O Hf Hf Hf O Hf O O O O O Hf O O Hf Hf O Hf O O O O Hf Hf O O Hf Hf O Ge O O O O Ge Ge O O O O Ge O In In O O O O O Ge Ge", "tags": "00010011011110000011101100110101000001010110010010111111110011111000000011221221212122212111122122222211211112222122112211212112221121111212111211111111111111111111111", "positions_angstrom": [[3.497, 2.172, 6.294], [4.709, 10.22, 8.621], [0.591, 2.062, 8.656], [7.485, 2.581, 9.429], [2.102, 1.363, 6.304], [1.678, 7.81, 5.196], [0.821, 2.024, 10.263], [3.157, 0.975, 10.368], [9.574, 1.588, 8.312], [8.734, 0.447, 10.52], [6.763, 3.972, 9.771], [7.768, 6.273, 11.47], [5.369, 3.736, 10.562], [1.025, 2.388, 5.639], [9.637, 4.157, 6.387], [4.038, 8.484, 5.848], [7.383, 0.137, 8.263], [5.687, 0.768, 6.454], [4.676, 7.437, 10.842], [3.956, 4.371, 10.996], [1.082, 6.854, 12.752], [10.448, 8.305, 8.929], [4.595, 0.996, 9.637], [7.698, 4.802, 10.803], [1.365, 6.654, 7.577], [8.922, 6.267, 8.008], [8.039, 7.316, 10.201], [2.31, 7.786, 9.851], [2.509, 8.99, 5.954], [9.794, 8.752, 11.732], [2.26, 10.498, 5.429], [1.741, 1.366, 12.715], [4.19, 7.248, 8.225], [8.236, 1.189, 9.131], [9.948, 6.637, 5.661], [6.011, 10.142, 7.595], [7.526, 5.428, 5.967], [3.676, 6.938, 9.692], [5.747, 3.474, 6.369], [4.534, 9.914, 12.65], [4.978, 2.168, 6.908], [10.384, 6.399, 10.461], [0.352, 0.632, 15.173], [4.911, 2.234, 8.552], [9.001, 5.64, 6.516], [10.133, 3.036, 17.62], [5.216, 6.1, 6.329], [1.629, 1.094, 7.853], [9.547, 10.276, 14.711], [0.963, 3.523, 8.016], [4.915, 6.709, 12.271], [9.418, 7.082, 9.313], [5.908, 0.235, 12.331], [2.125, 1.892, 11.224], [10.244, 7.174, 11.905], [3.426, 5.345, 9.812], [6.502, 6.602, 12.39], [5.003, 1.368, 16.267], [6.573, 4.87, 8.422], [2.074, 9.091, 7.507], [7.154, 9.682, 12.149], [5.678, 0.91, 10.853], [9.187, 0.289, 13.219], [6.183, 1.28, 13.525], [8.736, 10.012, 11.849], [6.244, 4.941, 6.815], [4.938, 7.596, 6.857], [1.471, 7.997, 8.502], [6.199, 8.6, 7.129], [1.042, 6.544, 5.978], [1.518, 5.007, 5.694], [0.704, 3.779, 6.414], [2.73, 9.205, 16.593], [4.252, 5.18, 20.037], [6.424, 6.628, 21.989], [9.924, 4.105, 21.799], [9.978, 4.176, 19.567], [8.173, 5.513, 22.281], [8.169, 9.392, 23.734], [10.367, 5.635, 18.125], [6.423, 4.104, 21.797], [4.188, 7.843, 19.763], [2.923, 6.628, 21.99], [8.798, 5.774, 20.152], [4.673, 5.514, 22.281], [1.172, 0.266, 22.266], [8.176, 6.953, 23.801], [9.332, 0.718, 18.402], [9.922, 1.385, 21.981], [0.925, 2.764, 19.925], [6.478, 6.113, 19.217], [6.403, 8.453, 17.757], [9.416, 8.03, 17.379], [4.67, 9.393, 23.738], [4.673, 6.952, 23.804], [2.734, 4.602, 17.873], [6.42, 9.356, 21.785], [4.671, 4.139, 23.75], [9.923, 6.631, 21.979], [4.671, 1.697, 23.795], [9.923, 9.359, 21.783], [6.424, 8.103, 23.371], [6.157, 4.16, 19.575], [8.114, 3.322, 19.442], [2.923, 9.354, 21.784], [2.789, 6.46, 19.106], [8.154, 9.698, 17.837], [7.612, 2.453, 15.701], [8.44, 10.257, 15.904], [1.172, 5.513, 22.28], [9.923, 8.101, 23.366], [1.174, 4.14, 23.752], [1.172, 1.697, 23.797], [1.339, 7.849, 19.705], [2.923, 8.102, 23.372], [2.922, 1.38, 21.979], [9.888, 8.655, 14.602], [4.837, 1.286, 18.283], [9.923, 2.847, 23.379], [6.422, 2.846, 23.377], [2.793, 1.901, 18.358], [0.8, 1.253, 18.532], [8.171, 4.139, 23.753], [4.22, 7.415, 13.511], [2.921, 4.104, 21.796], [4.813, 8.835, 15.573], [3.973, 9.93, 17.925], [4.671, 0.264, 22.265], [1.168, 6.952, 23.801], [6.422, 1.38, 21.983], [8.007, 2.29, 17.626], [2.86, 3.486, 19.743], [8.172, 1.697, 23.799], [2.878, 9.527, 19.669], [8.252, 8.563, 19.605], [1.378, 5.259, 20.16], [4.521, 0.118, 20.174], [1.171, 9.392, 23.737], [9.912, 7.26, 19.32], [8.172, 0.267, 22.266], [6.84, 0.686, 18.271], [5.149, 3.639, 14.655], [6.236, 7.894, 19.762], [2.922, 2.846, 23.375], [2.83, 3.322, 11.394], [3.888, 9.066, 14.02], [2.01, 2.793, 15.45], [4.728, 2.701, 19.877], [2.622, 7.432, 17.389], [3.026, 0.06, 14.846], [1.404, 6.754, 14.455], [9.166, 7.498, 15.704], [4.206, 5.265, 12.306], [2.201, 8.301, 14.726], [1.377, 9.991, 17.729], [7.453, 7.272, 15.444], [1.82, 1.36, 14.486], [6.122, 3.214, 17.838], [3.976, 4.526, 15.996], [0.883, 4.42, 16.563], [5.089, 6.127, 16.667], [10.367, 6.227, 15.341], [1.288, 0.19, 20.178], [2.213, 5.386, 15.153], [8.968, 6.409, 12.565], [5.982, 2.171, 15.06], [5.896, 7.564, 16.284]]}, "structure_after_r2SCAN": {"cell_angstrom": [10.5, 10.5, 29.0], "elements": "O O Si O Si O O O O O Si Si O O O O O O O Si O O Si O O O O O Si O O O O Si O Si O Si O O Si O O O Si O O O Si O Si Si Si Si Si O O O O O O O O O Si Si Si Si O Si O Si Hf O O O Hf Hf O O O O O O Hf Hf O O O O O O O O O O O O O O O Hf Hf O O Hf Hf O O Hf Hf O O O Hf O O Hf Hf Hf O Hf O O O O O Hf O O Hf Hf O Hf O O O O Hf Hf O O Hf Hf O Ge O O O O Ge Ge O O O O Ge O In In O O O O O Ge Ge", "tags": "00010011011110000011101100110101000001010110010010111111110011111000000011221221212122212111122122222211211112222122112211212112221121111212111211111111111111111111111", "positions_angstrom": [[3.497, 2.172, 6.294], [4.709, 10.22, 8.621], [0.591, 2.062, 8.656], [7.508, 2.594, 9.43], [2.102, 1.363, 6.304], [1.678, 7.81, 5.196], [0.854, 2.042, 10.252], [3.214, 1.012, 10.387], [9.574, 1.588, 8.312], [8.775, 0.451, 10.481], [6.791, 3.987, 9.777], [7.831, 6.28, 11.478], [5.399, 3.763, 10.574], [1.025, 2.388, 5.639], [9.637, 4.157, 6.387], [4.038, 8.484, 5.848], [7.383, 0.137, 8.263], [5.687, 0.768, 6.454], [4.722, 7.47, 10.819], [3.992, 4.418, 11.003], [1.197, 6.969, 12.663], [10.448, 8.305, 8.929], [4.63, 1.001, 9.628], [7.74, 4.814, 10.802], [1.365, 6.654, 7.577], [8.922, 6.267, 8.008], [8.076, 7.324, 10.207], [2.32, 7.804, 9.849], [2.509, 8.99, 5.954], [9.851, 8.779, 11.69], [2.26, 10.498, 5.429], [1.778, 1.429, 12.68], [4.19, 7.248, 8.225], [8.236, 1.189, 9.131], [9.948, 6.637, 5.661], [6.011, 10.142, 7.595], [7.526, 5.428, 5.967], [3.691, 6.966, 9.697], [5.747, 3.474, 6.369], [4.644, 10.033, 12.558], [4.978, 2.168, 6.908], [10.42, 6.39, 10.437], [0.494, 0.797, 15.115], [4.911, 2.234, 8.552], [9.001, 5.64, 6.516], [10.356, 3.392, 17.481], [5.216, 6.1, 6.329], [1.629, 1.094, 7.853], [9.72, 10.441, 14.591], [0.963, 3.523, 8.016], [4.981, 6.757, 12.252], [9.436, 7.074, 9.305], [6.03, 0.341, 12.276], [2.165, 1.942, 11.199], [10.313, 7.208, 11.863], [3.452, 5.376, 9.818], [6.564, 6.627, 12.385], [5.22, 1.671, 16.138], [6.573, 4.87, 8.422], [2.074, 9.091, 7.507], [7.259, 9.758, 12.192], [5.786, 0.936, 10.772], [9.364, 0.424, 13.094], [6.301, 1.464, 13.395], [8.829, 10.057, 11.821], [6.244, 4.941, 6.815], [4.938, 7.596, 6.857], [1.471, 7.997, 8.502], [6.199, 8.6, 7.129], [1.042, 6.544, 5.978], [1.518, 5.007, 5.694], [0.704, 3.779, 6.414], [2.964, 9.518, 16.472], [4.502, 5.524, 19.861], [6.692, 7.012, 21.829], [10.192, 4.49, 21.64], [10.222, 4.531, 19.423], [8.442, 5.897, 22.122], [8.437, 9.776, 23.575], [10.635, 5.989, 18.017], [6.692, 4.488, 21.638], [4.427, 8.187, 19.604], [3.191, 7.012, 21.831], [9.043, 6.127, 20.016], [4.941, 5.898, 22.121], [1.44, 0.65, 22.107], [8.444, 7.337, 23.642], [9.6, 1.042, 18.14], [10.19, 1.769, 21.821], [1.173, 3.124, 19.756], [6.724, 6.485, 19.098], [6.628, 8.791, 17.617], [9.662, 8.345, 17.267], [4.939, 9.777, 23.579], [4.941, 7.337, 23.645], [2.977, 4.903, 17.731], [6.688, 9.74, 21.626], [4.939, 4.523, 23.591], [10.191, 7.015, 21.82], [4.939, 2.082, 23.636], [10.192, 9.743, 21.624], [6.692, 8.487, 23.212], [6.416, 4.522, 19.393], [8.357, 3.667, 19.294], [3.191, 9.738, 21.625], [3.035, 6.795, 18.942], [8.378, 10.029, 17.684], [7.841, 2.643, 15.533], [8.561, 10.411, 15.723], [1.44, 5.898, 22.12], [10.192, 8.485, 23.207], [1.442, 4.524, 23.592], [1.44, 2.081, 23.638], [1.606, 8.201, 19.558], [3.191, 8.486, 23.212], [3.19, 1.764, 21.82], [10.094, 8.832, 14.488], [5.085, 1.597, 18.145], [10.191, 3.231, 23.22], [6.691, 3.23, 23.218], [3.052, 2.222, 18.23], [1.057, 1.607, 18.37], [8.44, 4.523, 23.594], [4.322, 7.522, 13.476], [3.189, 4.488, 21.636], [5.037, 9.066, 15.428], [4.23, 10.242, 17.779], [4.939, 0.648, 22.106], [1.436, 7.336, 23.642], [6.69, 1.765, 21.824], [8.259, 2.64, 17.463], [3.124, 3.818, 19.608], [8.44, 2.081, 23.64], [3.116, 9.88, 19.519], [8.496, 8.919, 19.468], [1.64, 5.612, 20.019], [4.789, 0.461, 20.019], [1.44, 9.776, 23.578], [10.162, 7.619, 19.211], [8.441, 0.651, 22.106], [7.101, 1.048, 18.14], [5.409, 3.91, 14.515], [6.472, 8.259, 19.633], [3.191, 3.23, 23.216], [2.863, 3.371, 11.386], [4.023, 9.203, 13.928], [2.128, 2.982, 15.365], [5.007, 3.053, 19.706], [2.845, 7.727, 17.217], [3.222, 0.298, 14.751], [1.625, 6.97, 14.342], [9.394, 7.714, 15.634], [4.239, 5.332, 12.301], [2.346, 8.562, 14.593], [1.661, 10.319, 17.642], [7.687, 7.434, 15.386], [1.954, 1.542, 14.428], [6.39, 3.603, 17.641], [4.272, 4.804, 15.89], [1.138, 4.724, 16.44], [5.308, 6.422, 16.611], [10.612, 6.453, 15.274], [1.543, 0.574, 20.032], [2.485, 5.622, 15.013], [9.054, 6.437, 12.551], [6.203, 2.411, 14.906], [6.134, 7.838, 16.183]]}, "run_times": ["melt and quench of 2 cells with the learned potential PET-MAD, 64 runs (167 atoms): 2,345 to 8,513 s each on 4 vCPUs (AMD EPYC, Intel Xeon).", "r²SCAN relaxation, 126 runs (167 atoms): 116 to 744 s each on 16 vCPUs (AMD EPYC, Intel Xeon).", "HSE06 single point, 4 runs (167 atoms): 436 to 985 s each on 16 vCPUs (AMD EPYC, Intel Xeon).", "r²SCAN relaxation (167 atoms): 988 s on 16 vCPUs (Intel Xeon)."]}